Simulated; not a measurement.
{"film": "amorphous In–Zn oxide (In:Zn = 1:1)", "defect": "an added O₂ molecule", "series": "O₂ molecules in amorphous In–Zn oxide (In:Zn = 1:1), from site to site", "method": "Plane-wave PAW DFT in our DFT code, at the one k-point (¼, ¼, ¼) and at the film's own fixed lattice. r²SCAN found the structures, with the middle of a smooth cutoff at 330 eV in the searches and then at 540 eV. HSE06, DD-PBE0 and HISS are single points at those structures, at 510 eV. DD-PBE0 has 1/ε∞ = 0.248 of exact exchange, by the film's calculated ε∞, and HISS is a double range-separated hybrid. An even number of electrons was relaxed without spin, and then tested for a lower magnetic state in r²SCAN, but not in the hybrids. \"HSE06, relaxed\" is no single point, but has each structure converged again in HSE06. At each charge DFT relaxed starting structures about the site. Where a first round of those gave a form of the wanted sort, with an even number of electrons, a learned potential proposed more. The lowest form of that sort was taken, which needn't be the lowest in the cell. Where hops were searched, it then settled, step by step, into any lower minimum that it reaches with its charge kept, either over less than 0.2 eV or, if that minimum is no hop away, by a way no higher than its lowest hop. The film wasn't annealed about it. The two added O stay bonded: as a molecule at 0, a superoxide at −1 and a peroxide at −2. Unlike other even forms, the molecule was relaxed with spin, as a triplet, and has to keep at least 1.4 of its spin of 2 on its own atoms. Two separate added O may lie lower, and so may the charge −4, as two oxide ions. The first starts lay within about 3.5 Å of the chosen O, and were followed wherever they relaxed to. No dispersion correction was added, which would lower a molecule's energy in the film. Its turning and rattling are treated as harmonic vibrations, which is crude in a wide void. A formation energy has the Fermi level at the same method's conduction edge, counts O from ½O₂ at rest, and has Kumagai and Oba's correction for a charge's images. A level (q/q′) is the Fermi level at which those charges' lowest forms tie. Unless they say otherwise, levels are counted from the same method's conduction edge in the perfect cell, with its atoms at rest, so a positive one is in the band. The valence edge is that cell's highest filled level, and a level under it means that the holes would rather be in the band. Two charges' forms may lie at different places, and what is calculated from both then includes the energy of that move. The edges are from a 2×2×2 mesh through Γ. Electrons that spread over more than a quarter of the atoms are the band's, and give no value. Atoms' charges and spins, lengths and harmonic wavenumbers are r²SCAN's, the last with all but the defect's own atoms held. A free energy adds the ideal gases, those atoms' modes and an O₂'s spin states, less the chosen O's three modes for each O of the film that those atoms include or replace, and no other change in the film's vibrations or edges. To see whether the glass itself had relaxed, each of r²SCAN's forms was undone and relaxed, which can miss a gain. A form one hop away wasn't, and may include one. It's the end of a hop that was recorded, and others may end lower. In, Ga and Zn count as bonded to O, F or N within 2.65, 2.35 and 2.5 Å, and to Cl within 0.35 more. Two anions are bonded within 2.1 Å, or 2.3 with Cl. A metal's count of O leaves out an added O₂. Its bond to O is broken or made if it passes that length by 0.15 Å on both sides. Coordinates are in Å from the middle of the defect's anions, or from the O that has most of a lone hole, as are a form's distances to the chosen site and to other forms. The film's change leaves out any atom that is added or taken out, with its bonds.", "film's_making": "The film is modelled by 7 cubic, periodic and stoichiometric cells of 162 atoms, with no surface and no hydrogen of their own. A learned potential cooled each from a melt, at 10 K/ps from 1,900 to 700 K, at no pressure. 5 more of this film's cells were dropped for beginning to crystallise. r²SCAN relaxed the cells to zero pressure, though a cube keeps a shear stress of about 1 GPa, and aged them: it put a vacancy (neutral, and +2) or a proton at each O, or a hydride beside each metal atom, relaxed, undid that and relaxed again, and kept any form that was over 0.04 eV lower with no O–O or metal–metal bond. A wider search can still find lower ones. A sputtered or ALD film isn't made so, and its structure may differ.", "known_errors": "At 30 sites of ten such defects in three compositions, r²SCAN's search was repeated with up to twice the starts and other random shakes. Of their 55 forms, 51 kept their energy within 0.05 eV. The other four differed by 0.3 to 0.5 eV (20 to 35% of r²SCAN's mean gap), two each way, so a search can miss a lower form. In cells four times as large, relaxed again in r²SCAN at the lower cutoff and with no new search, 55 formation energies moved by 0.13 eV, and 39 levels by 0.12 (root mean squares; both about 9% of that gap). Those of charged added O, of two holes and of two trapped electrons moved by up to 0.5. At the same structures, 16 r²SCAN levels differed in VASP by 0.04 eV, and 47 formation energies by 0.08 (root mean squares; 3 and 6% of that gap). From each method's conduction edge, 27 two-electron levels of added O, and of N, F or Cl in an O's place, lay on average 0.60 eV higher in r²SCAN than in the RPA with G₀W₀'s edge, and 0.42 higher in HSE06 (20 and 14% of G₀W₀'s gap). DD-PBE0's and HISS's differed from the RPA's by 2 and 4% of it (root mean squares).", "lab_check": "No energy or level of this defect in an amorphous film was compared with a measurement, so those and their trends with composition are unchecked. We found no sound measured energy of a peroxide of In, Ga or Zn. In crystals, the enthalpies of making Li₂O₂, SrO₂ and BaO₂ from their metals' oxides and O₂ were compared with measured ones, at 298 K and with r²SCAN's harmonic modes. HSE06's were too high by 0.29 eV for each added O (a root mean square; 49% of their size), which misses our bar of 0.2 eV, DD-PBE0's by 49%, HISS's by 41% and r²SCAN's by 27%. HSE06's changes between metals were off by 17% of the measured changes, within our bar of 50%. HSE06's gap of amorphous InGaZnO₄ is 21% under measured ones, and DD-PBE0's and HISS's are 8 to 9% over.", "cell": {"atoms": "In36 Zn36 O90", "side_Å": 12.81, "film's_density_g/cm³": 6.32}, "site": "cell 7, site 111, an O that was chosen beside its cell's widest void", "cell's_gap_eV": {"r²SCAN": 0.79, "HSE06": 1.88, "DD-PBE0": 2.55, "HISS": 2.76, "HSE06, relaxed": 1.96}, "calculated_static_permittivity_in_the_correction": 14.6, "charges": [{"charge": "0", "starting_structures": "37, of which 2 shared their charge with a band, or had another spin on the molecule", "it_is": "a triplet O₂ molecule", "bonds": ["O–O at 1.237 Å"], "its_anions": [{"atom": "O", "its_metals_(and_how_many_O_each_has)": "none", "Bader_charge_e": -0.08, "spin": 0.89}, {"atom": "O", "its_metals_(and_how_many_O_each_has)": "In at 2.41 Å (5 O), In at 2.62 Å (5 O)", "Bader_charge_e": -0.23, "spin": 0.7}], "from_the_chosen_site_Å": 2.43, "film's_change": {"furthest_move": "O by 0.36 Å"}, "atoms_within_3.5_Å_xyz": "O -0.36 -0.19 0.47; O 0.36 0.19 -0.47; O 0.68 -2.36 0.87; In -0.44 2.26 -1.38; In 1.18 -2.19 -1.19; O 0.97 0.49 2.59; O -0.20 -1.26 -2.60; O -2.15 1.07 -1.73; O 2.91 0.74 0.15; O -2.50 0.52 1.68; Zn 1.50 -1.33 2.31; Zn 2.02 1.92 1.35; O -2.19 -2.24 -0.66; O 0.99 3.06 0.02; Zn -0.97 0.93 2.93; In -2.68 -1.43 1.12; In -2.28 -1.00 -2.38", "its_own_atoms'_wavenumbers_cm⁻¹": [1345, 252, 210, 186, 168, 145], "formation_energy_eV": {"r²SCAN": 0.81, "HSE06": 1.41, "DD-PBE0": 1.4, "HISS": 1.38, "HSE06, relaxed": 1.36}, "to_add_for_a_free_energy_eV": {"against": "0.2 bar of O₂", "100 °C": 0.66, "250 °C": 0.9}}, {"charge": "−1", "starting_structures": "15", "it_is": "a superoxide ion", "bonds": ["O–O at 1.338 Å"], "its_anions": [{"atom": "O", "its_metals_(and_how_many_O_each_has)": "In at 2.54 Å (5 O), In at 2.56 Å (4 O)", "Bader_charge_e": -0.41, "spin": 0.46}, {"atom": "O", "its_metals_(and_how_many_O_each_has)": "In at 2.33 Å (5 O), In at 2.35 Å (5 O)", "Bader_charge_e": -0.45, "spin": 0.43}], "from_the_chosen_site_Å": 2.6, "film's_change": {"furthest_move": "O by 0.60 Å", "move_over_0.5_Å": "1 O", "bonds_made": "1 Zn–O"}, "atoms_within_3.5_Å_xyz": "O -0.50 0.08 0.44; O 0.50 -0.08 -0.44; In -0.30 1.99 -1.23; In 1.22 -2.22 -1.01; O -2.04 0.92 -1.75; O 0.76 -2.55 1.02; O 1.09 0.34 2.69; O -0.10 -1.48 -2.61; In -2.37 -1.51 1.19; Zn 2.12 1.75 1.45; O 1.12 2.90 0.13; O 3.07 0.59 0.25; O -2.05 -2.38 -0.60; Zn 1.60 -1.47 2.37; Zn -0.85 0.79 3.01; O -2.53 0.38 1.96; In -2.17 -1.15 -2.33", "its_own_atoms'_wavenumbers_cm⁻¹": [1116, 372, 253, 225, 202, 157], "formation_energy_eV": {"r²SCAN": 0.27, "HSE06": 0.57, "DD-PBE0": 0.26, "HISS": 0.02}, "of_which_the_images'_correction_in_r²SCAN_eV": 0.07, "to_add_for_a_free_energy_eV": {"against": "0.2 bar of O₂", "100 °C": 0.69}}, {"charge": "−2", "starting_structures": "40", "it_is": "a peroxide ion", "bonds": ["O–O at 1.490 Å"], "its_anions": [{"atom": "O", "its_metals_(and_how_many_O_each_has)": "In at 2.20 Å (4 O), Zn at 2.21 Å (4 O)", "Bader_charge_e": -0.72}, {"atom": "O", "its_metals_(and_how_many_O_each_has)": "In at 2.17 Å (5 O), In at 2.37 Å (5 O)", "Bader_charge_e": -0.7}], "from_the_chosen_site_Å": 2.68, "film's_change": {"furthest_move": "O by 1.07 Å", "move_over_0.5_Å": "1 O", "bonds_made": "1 In–O and 1 Zn–O"}, "its_own_atoms'_wavenumbers_cm⁻¹": [823, 470, 382, 293, 255, 208], "highest_filled_Kohn–Sham_level,_where_it's_over_the_valence_edge_and_lies_at_the_defect,_from_the_conduction_edge_eV": {"r²SCAN": -0.17, "HSE06": -1.26, "DD-PBE0": -1.93, "HISS": -2.22, "HSE06, relaxed": -1.27}, "formation_energy_eV": {"r²SCAN": 0.43, "HSE06": 0.62, "DD-PBE0": 0.01, "HISS": -0.3, "HSE06, relaxed": 0.48}, "of_which_the_images'_correction_in_r²SCAN_eV": 0.34, "to_add_for_a_free_energy_eV": {"against": "0.2 bar of O₂", "100 °C": 0.74}}], "between_the_charges'_forms_in_r²SCAN_Å": {"0 and −1": 0.2, "0 and −2": 0.6, "−1 and −2": 0.5}, "levels_from_the_conduction_edge_eV": {"(0/−2)": {"r²SCAN": -0.19, "HSE06": -0.4, "DD-PBE0": -0.7, "HISS": -0.84, "HSE06, relaxed": -0.44}, "(0/−1)": {"r²SCAN": -0.54, "HSE06": -0.84, "DD-PBE0": -1.14, "HISS": -1.36}, "(−1/−2)": {"r²SCAN": 0.17, "HSE06": 0.05, "DD-PBE0": -0.25, "HISS": -0.32}}, "correlation_energy_U,_the_second_electron's_level_less_the_first's_eV": {"r²SCAN": 0.71, "HSE06": 0.89, "DD-PBE0": 0.9, "HISS": 1.04}, "stablest_of_these_charges_at_the_conduction_edge,_before_any_hop": {"r²SCAN": "−1", "HSE06": "−1", "DD-PBE0": "−2", "HISS": "−2", "HSE06, relaxed": "−2"}, "those_methods_agree_on_it": false, "notes": ["At charge −1, relaxing in HSE06 led to another structure, with a move of 0.7 Å, so that has no value.", "At charge −2, in r²SCAN, the highest filled level lies over the conduction edge or within 0.3 eV of it, so in a larger cell the band may take its electrons."], "note_on_the_runs": "A run of rough relaxations has up to four, with the time of all and the steps of the longest.", "run_times": ["rough r²SCAN relaxations of a search, in our DFT code, 10 runs (164 atoms): 161 to 1,245 s each on 8 vCPUs (AMD EPYC, Intel Xeon).", "rough r²SCAN relaxations of a search, in our DFT code, 28 runs (162 to 164 atoms): 53 to 2,530 s each on 4 vCPUs (AMD EPYC, Intel Xeon).", "relaxations with a learned potential, and not DFT, 2 runs (164 atoms): 8 to 9 s each on one shared H100.", "r²SCAN relaxation and single point, in our DFT code (164 atoms): 421 s on 16 vCPUs (Intel Xeon).", "single points in HSE06, DD-PBE0, HISS, with the search for lower states, in our DFT code, 3 runs (164 atoms): 43 to 294 s each on one H100.", "HSE06 relaxation and single point, in our DFT code, 3 runs (164 atoms): 22 to 105 s each on one H100.", "r²SCAN force constants by finite differences, in our DFT code, 4 runs (162 to 164 atoms): 183 to 1,121 s each on 8 vCPUs (AMD EPYC, Intel Xeon).", "r²SCAN relaxation and single point, in our DFT code, 2 runs (164 atoms): 222 to 636 s each on 8 vCPUs (Intel Xeon).", "the molecule O₂ in each method, in our DFT code (2 atoms): 44 s on one H200.", "rough r²SCAN relaxations of a search, in our DFT code (162 atoms): 11 s on one H200.", "r²SCAN relaxation and single point, in our DFT code (162 atoms): 11 s on one H200.", "single points in HSE06, DD-PBE0, HISS, with the search for lower states, in our DFT code (162 atoms): 60 s on one H200.", "HSE06 relaxation and single point, in our DFT code (162 atoms): 21 s on one H200.", "single points in r²SCAN, HSE06, DD-PBE0, HISS, with the search for lower states, in our DFT code (162 atoms): 129 s on one H200.", "single points in HSE06, with the search for lower states, in our DFT code (162 atoms): 36 s on one H200."]}